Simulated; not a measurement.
{"formula": "Yb(SeO3)F", "space_group": "P-1", "property": "effective masses", "method": {"name": "r²SCAN without spin–orbit coupling or phonons, as the bare bands' conductivity masses, averaged over each edge's carriers at 300 K", "program": "The DFT code and BoltzTraP2 26.3.1"}, "notes": ["A carrier's mass is the harmonic mean over directions.", "The distance to the next band is the least at one k-point, among the states within 0.1 eV of the edge.", "Spin–orbit coupling on its heavy atoms can change the masses markedly.", "The moments are held in their order, which a real crystal may have lost at 300 K. Another order, even of nearly the same energy, can halve or double a heavy mass.", "Coordinates of k are in the reciprocal axes of the conventional cell.", "The remaining notes are on the crystal's structure and ground state.", "r²SCAN binds trivalent Yb too weakly, by about 0.6 eV for each Yb atom beyond its usual error, and divalent YbCl₂ by 0.4, in our tests against measurement. It also puts Yb's filled 4f levels too high, which narrows the gap of a compound of divalent Yb or closes it.", "Beside the open 4f shell of trivalent Ce, Eu or Yb, the gap in r²SCAN usually opens at the 4f levels, and was 4 to 8 times too narrow in our tests on five oxides.", "r²SCAN can choose the wrong magnetic order, or give one to a crystal that really has none."], "caution": "Some of these results are doubtful; see the notes after them.", "structure": {"cell": {"a": 4.289, "b": 6.454, "c": 6.833, "alpha": 92.85, "beta": 95.56, "gamma": 96.31}, "sites": [["Yb", "2i", 0.0383, 0.1354, 0.2581], ["Se", "2i", 0.1811, 0.3562, 0.7829], ["O", "2i", 0.0112, 0.8176, 0.0723], ["O", "2i", 0.0908, 0.4848, 0.2768], ["O", "2i", 0.1333, 0.1735, 0.5871], ["F", "2i", 0.4611, 0.8384, 0.7622]], "relaxed_in": "r²SCAN", "starting_structure": "a guess, made by putting other elements into another crystal's structure, and relaxing or resizing it with learned potentials"}, "values": {"electron_mass_mₑ": 21, "electron_masses_by_direction_mₑ": {"at 18° from [1−10]": 18, "at 20° from [110]": 20, "at 20° from the normal to the ab plane": 26}, "electron_density_of_states_mass_mₑ": 12, "effective_density_of_conduction_states_at_300_K_per_cm3": 1.1e+21, "conduction_bottom_at": "zone-boundary point k = (−0.5, 0.5, 0.5)", "distance_to_the_next_conduction_band_of_its_spin_eV": 3.91, "hole_mass_mₑ": 2.5, "hole_masses_by_direction_mₑ": {"at 27° from the normal to the bc plane": 1.4, "at 19° from [1−1−1]": 2.5, "at 16° from [01−1]": 9.9}, "hole_density_of_states_mass_mₑ": 3.8, "effective_density_of_valence_states_at_300_K_per_cm3": 1.8e+20, "valence_top_at": "zone-boundary point k = (0.5, 0, −0.5)", "distance_to_the_next_valence_band_of_its_spin_eV": 0.13}, "ground_state": {"method": "r²SCAN", "program": "dft", "energy_above_hull_meV_per_atom": 0, "magnetic_order": "antiferromagnetic", "kind_of_order_is_decided_in_this_method": false}, "notes_on_the_results": {"notes": ["The gap of these bands, 0.70 eV, is well under HSE06's, 4.15, so their edges may be other states than the real ones, or have other shapes.", "The remaining notes are on the crystal's structure and ground state.", "The crystal's relaxation began in space group P2_1/m with 12 atoms in the primitive cell, and didn't keep that symmetry.", "The magnetic order is undecided, since the lowest states are too close to rank with confidence.", "The gap depends on the order: in r²SCAN and on the same k-points, another state, with a net moment of 1.0 μB per formula unit, has a gap that is 0.06 eV narrower."], "on_the_method": {"known_error": "We have no test on magnets or on bands as narrow as its electrons', whose masses depend strongly on the functional, and whose real carriers often hop as small polarons."}}, "run_times": {"this_property": ["r²SCAN single point with band energies, 6 runs (12 atoms, 216 k-points, spin-polarised): from 48 s (bands at 1 k-point) to 2.1 min (bands at 320 k-points) on 16 vCPUs (Intel Xeon), summing to 8.5 min.", "BoltzTraP2, band interpolation and Boltzmann transport (12 atoms, 8 bands, 605 irreducible k-points): 14 s on 4 vCPUs (AMD EPYC).", "Together these used 2.3 vCPU-hours."]}}